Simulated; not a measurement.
{"step": "RuH2(PF3)4* → RuH(PF3)4* + H*", "covered_by": "PF3*, 3 in the cell, or 1.9 a nm²", "face": "Ru(0001)", "about": "Part of a network of reactions for the thermal atomic layer deposition of Ru on itself. The slab was cut from the crystal at rev-vdW-DF2's lattice (a = 2.711, c = 4.276 Å), and is 6.4 Å thick, with its lowest 50% of atoms held. In rev-vdW-DF2's tests of this slab with Cl, CO and an adatom, a finer k-mesh than the energies' moved an energy of adsorption by up to 0.01 eV (0.5%), a wider cell (where the site was the same) by 0.01 eV (0.6%), and more held layers by 0.07 eV (3.3%), where the percentages are of those energies' mean size.", "method": "Plane-wave PAW DFT in our DFT code. rev-vdW-DF2 made the structures and vibrations, from starts that learned potentials proposed, and r²SCAN+rVV10, optB88-vdW and RPBE are single points on those structures. optB88-vdW is close kin to rev-vdW-DF2, so their agreement shows little. RPBE has no dispersion, so it binds large fragments too weakly, to the slab and to each other. A star marks what is adsorbed. Energies are electronic, with no zero-point energy unless they say so. PET-MAD ran with D3 dispersion. The slab is Ru100, with its lowest 50 atoms held, in a cell of 1.59 nm² by 25 Å, with a dipole correction. Its k-mesh is 2×2 shifted for structures and 3×3 shifted for energies, which are extrapolated from a Gaussian smearing of 0.2 eV. Each energy had a search for lower electronic states. rev-vdW-DF2's also tested for a magnet, and the other methods have spin only where it found one. In a bond or a structure the slab's atoms are marked (s) and the layer's (l), and z is from the slab's highest atom under the layer alone. Atoms count as bonded within 1.22 times the sum of their covalent radii plus 0.1 Å, and hollows of different stacking aren't told apart. Wavenumbers are with the slab held still, so by the reduced mass the stretch of a bond to one of its atoms is too low, by up to about half where that atom is much the lighter. The layer is held still too, so the stretch of a heavy atom's bond to one of its light atoms can be several times too low. The layer's copies are spectators, and whatever the equation names is added to them. Every structure has that same count, which stay whole on the slab but are arranged anew, and its energy is taken against the layer alone, as its own search arranged it, which needn't be the lowest way. What is added can squeeze the spectators into the rest of a small cell, which can cost more than on a wide face at this coverage. Only a metal atom that is added, bare or in a complex, may bond to spectators, and not if one of its ligands is their like. Any other bond to one counts as another species, and so as another step. Whether such a layer would form, or last at a process's temperature, isn't tested here. Each reactant and product is at its lowest found, in a cell of its own with the whole layer. But RuH2(PF3)4* was sought by landing the free molecule, so a lower form may lie behind a barrier. A path may pass through such a form, and the values still count from the given one.", "the_layer_alone_in_rev-vdW-DF2": {"copies_by_their_bonds": {"P to 1 Ru": 3}}, "search": "The learned potential PET-MAD began 18 scans and 40 guesses with the bonds half made, tried tops in 80 further arrangements of the spectators, and refined the lowest. DFT tried 3 of its lowest paths, and a lower one may exist. Moves between sites, of the spectators too, are taken to be faster than the step.", "known_errors": ["Against 15 barriers of small molecules on Ru, Rh, Ir and NiAl, derived from measurements (three are those of functionals that match molecular beams, one of them RPBE), the mean absolute error was 0.41 eV (46% of the mean size) in rev-vdW-DF2, 0.50 (55%) in r²SCAN+rVV10, 0.35 (39%) in optB88-vdW and 0.16 (18%) in RPBE. On average rev-vdW-DF2 put the 7 from the gas 0.56 eV (77%) too low, the 5 splittings on the surface 0.29 eV (31%) too low and the 3 recombinations 0.28 eV (22%) too high. In rev-vdW-DF2, 29 differences between them of over 0.2 eV (0.87 on average) were 58% off, and 86% had the right sign. So rev-vdW-DF2 missed our pass mark (0.2 eV and 25%, with differences under 50% off and 85% right in sign). RPBE met it. Trends between faces are barely tested. No measured case had a halogen, a precursor or a large ligand, or was on Mo or a silicide.", "In all 26 whole reactions that were checked against tabulated enthalpies (of metal halides, carbonyls and RuO₄), all four methods put the way from the gaseous precursor to the film too far uphill, by a mean 1.6 to 1.9 eV a molecule (47% to 57% of the mean size). Their spread doesn't show this error, and how it's shared among the steps is unknown.", "That check is of clean faces. Among spectators only two values were checked, water's binding among O on Ru and CO's barrier to burning among O on Rh (with 0.44 of a layer, against the measured 0.5), and the mean absolute error was 0.18 eV (20% of the mean size) in rev-vdW-DF2, 0.33 (37%) in r²SCAN+rVV10, 0.18 (21%) in optB88-vdW and 0.27 (30%) in RPBE. These are too few for a pass.", "A lower arrangement may exist. A fragment that is no step's reactant has seldom had such a start.", "Of 161 random states and tops on covered faces, a search twice as long from another seed found one lower by over 0.1 eV for 29 (18%), by 1.12 eV at most, and only a higher one for 25. It found one for 1 of the 2 that had none.", "In 14 random cases with no spin in the narrower cells, VASP's r²SCAN+rVV10 gave the saddles' heights over their two ends within 0.008 eV of this program's on average (1.0% of their mean size), and 0.04 eV at worst."], "outcome": "On the lowest proposed path DFT found no saddle, and its start relaxed straight to the products. The top is no stationary point: DFT relaxed it with its reacting coordinates held where PET-MAD's path was highest, and with springs on any other bond within the adsorbate that was about to part.", "entrance": "PET-MAD pressed the molecule through the layer onto the slab and lifted it off in several ways, and DFT relaxed only the highest point of the lowest one or two, with the height of its centre held and springs that keep its bonds from stretching far, which can raise it. A point whose layer then moved by over 0.8 Å is passed over, so the easiest way in may be lower. It lay 4.1 Å from the slab, and at -0.29 eV against the free molecule in rev-vdW-DF2. So no clear barrier over the gas was seen, but the potential may hide one further in.", "in_rev-vdW-DF2": {"apart": {"RuH2(PF3)4*": "H to 1 Ru"}, "along_the_path": {"top": {"eV_against_the_top_on_the_structures_mesh": 0.0, "parting_Ru1–H18_Å": 1.97, "bonded": "Ru to 3 Ru; P to 1 Ru; P to 2 Ru; F to 1 Ru; H to 3 Ru; H to 1 Ru"}, "after": {"eV_against_the_top_on_the_structures_mesh": -1.21, "parting_Ru1–H18_Å": 3.35, "bonded": "Ru to 3 Ru; P to 1 Ru; H to 3 Ru; H to 1 Ru"}}, "at_the_top": {"bonds_to_the_slab_Å": {"Ru1–Ru(s)": [2.8, 2.87, 3.08], "P7–Ru(s)": [2.82], "P11–Ru(s)": [2.28, 2.97], "F12–Ru(s)": [2.19], "H18–Ru(s)": [1.88, 1.91, 1.94], "H19–Ru(s)": [1.78]}, "own_bonds_Å": {"Ru1–P3": 2.22, "F2–P3": 1.57, "P3–F4": 1.57, "P3–F5": 1.57, "Ru1–P7": 2.27, "F6–P7": 1.61, "P7–F8": 1.63, "P7–F9": 1.61, "Ru1–P11": 2.55, "F10–P11": 1.61, "P11–F12": 1.77, "P11–F13": 1.61, "Ru1–P15": 2.27, "F14–P15": 1.57, "P15–F16": 1.57, "P15–F17": 1.56, "Ru1–H18": 1.97, "Ru1–H19": 1.82}, "bader_charge_e": -0.77, "bader_charges_e": {"Ru1": 0.14, "F2": -0.78, "P3": 2.46, "F4": -0.78, "F5": -0.79, "F6": -0.81, "P7": 2.18, "F8": -0.8, "F9": -0.79, "F10": -0.8, "P11": 1.92, "F12": -0.74, "F13": -0.79, "F14": -0.78, "P15": 2.44, "F16": -0.8, "F17": -0.78}, "work_function_eV": {"the_layer_alone": 5.58, "with_it": 5.49}, "wavenumbers_cm-1": "21 28 34 43 53 63 68 76 84 93 100 113 126 138 159 176 186 189 195 198 203 210 218 220 266 271 302 313 329 355 360 365 369 382 393 397 422 481 485 499 514 682 724 731 733 742 818 840 847 854 864 878 887 945 986 1033 1356", "to_the_nearest_spectators_Å": ["F6–F(l) 2.82", "F5–F(l) 2.96", "F12–P(l) 3.22"], "structure_Å": "Ru1 0.00 0.00 2.43; F2 -0.96 -0.39 5.58; P3 -1.34 -0.65 4.08; F4 -1.80 -2.14 4.21; F5 -2.76 0.02 4.08; F6 0.51 3.35 2.48; P7 -0.60 2.18 2.59; F8 -1.90 3.09 2.26; F9 -0.81 2.43 4.17; F10 0.01 -3.32 2.53; P11 1.18 -2.25 2.22; F12 2.30 -3.61 2.03; F13 1.80 -2.20 3.70; F14 2.11 2.03 4.07; P15 1.77 0.53 3.75; F16 3.20 0.10 3.29; F17 1.79 0.00 5.22; H18 1.26 0.48 0.99; H19 -1.49 -0.76 1.70; Ru(s) -1.46 -1.10 -0.06; Ru(s) 1.30 -1.23 0.19; Ru(s) -0.12 1.30 -0.05; Ru(s) -0.15 -3.51 -0.12; Ru(s) 2.62 -3.51 -0.14; Ru(s) 2.67 1.25 -0.10; F(l) 1.45 5.94 3.08; F(l) -5.52 -0.10 3.01; P(l) 5.52 -3.42 2.18"}}, "notes": ["Past the top further bonds part, to give RuH(PF3)3* + PF3* + H*, so the path doesn't end at the equation's products.", "Where a top lies below the reactants or the products, the barrier is only the rise to the higher of those.", "In RPBE the reactant lies above the free molecule at this structure, so barriers and rates from that state mean little there."], "doubts": ["Some of these results are doubtful; see the notes after them."], "notes_on_the_results": {"doubts": ["In rev-vdW-DF2 4 of 6 starts of RuH2(PF3)4* didn't stay as they were. The lowest of those became RuH(PF3)3* + PF3* + H*, 2.80 eV below the given state, which may be short-lived.", "On PET-MAD 9 of 56 starts of RuH2(PF3)4* broke up, so it may split where it reaches the slab, as most of those starts put it in a ready hole in the layer. Its state is only the lowest that stayed whole."]}, "run_times": ["a search for a fragment's layers with the learned potential PET-MAD (152 atoms): 3,733 s on 16 vCPUs (AMD EPYC).", "anneals by molecular dynamics, and relaxations with a learned potential, and not DFT (112 atoms): 30 s on one shared H100.", "relaxations with a learned potential, and not DFT (112 atoms): 1 s on one shared H100.", "rev-vdW-DF2 relaxation of a slab in our DFT code, 4 runs (112 atoms): 169 to 1,032 s each on 16 vCPUs (AMD EPYC, Intel Xeon).", "rev-vdW-DF2 single point on a slab in our DFT code, with a search for lower electronic states, 4 runs (112 to 131 atoms): 56 to 2,711 s each on 16 vCPUs (AMD EPYC, Intel Xeon).", "a search for a fragment's poses with the learned potential PET-MAD (119 atoms): 2,589 s on 16 vCPUs (AMD EPYC).", "a search for a step's saddles with the learned potential PET-MAD, 2 runs (119 to 131 atoms): 1,999 to 4,500 s each on 16 vCPUs (AMD EPYC).", "a search for a fragment's poses among spectators with the learned potential PET-MAD (131 atoms): 1,681 s on 16 vCPUs (Intel Xeon).", "rev-vdW-DF2 search for a saddle and its ends in our DFT code, with the learned potential PET-MAD choosing the steps (131 atoms): 3,668 s on 16 vCPUs (AMD EPYC).", "r²SCAN+rVV10 single point on a slab in our DFT code, with a search for lower electronic states, 2 runs (112 to 131 atoms): 408 to 514 s each on 16 vCPUs (AMD EPYC, Intel Xeon).", "optB88-vdW single point on a slab in our DFT code, with a search for lower electronic states, 2 runs (112 to 131 atoms): 123 to 156 s each on 16 vCPUs (AMD EPYC, Intel Xeon).", "RPBE single point on a slab in our DFT code, with a search for lower electronic states, 2 runs (112 to 131 atoms): 89 to 202 s each on 16 vCPUs (AMD EPYC, Intel Xeon).", "rev-vdW-DF2 force constants of an adsorbate by finite differences in our DFT code, 4 runs (131 atoms): 1,064 to 3,068 s each on 16 vCPUs (AMD EPYC, Intel Xeon)."]}